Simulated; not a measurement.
{"formula": "InTe", "space_group": "R3m", "property": "surface energy and band edges", "of": {"face": "(0 0 0 1)", "terminations": ["Te, with In at 1.38 Å beneath it as cut", "Te, with In at 1.38 Å beneath it as cut"]}, "method": {"name": "r²SCAN+rVV10 on a slab, with HSE06 for the band edges that are marked so", "program": "dft", "known_error": "In our tests on ten faces, ionisation energies were on average 0.4 eV off in HSE06 and 0.8 in r²SCAN, and up to 1.1 and 1.7 too low (MgO), and seven faces' affinities 0.3 and 0.4 eV off on average, and up to 0.9 and 1.2; the surface energy is untested."}, "notes": ["Layers, chains or molecules can stay where the learned potential left them, with forces under the limit, so the outer atoms' moves are unsure.", "The cut breaks no bond between nearest neighbours.", "The slab's two sides end in the same planes, but their atoms may lie differently, so its energy and stress are their means, and any pair of numbers has one for each.", "The slab is bare and stoichiometric. A learned potential (PET-OMat) chose its cut and starting positions, from which r²SCAN+rVV10 relaxed it, with its middle held. A reconstruction may have been missed.", "The values leave out spin–orbit coupling.", "The remaining notes are on the crystal's structure and ground state.", "Without spin–orbit coupling, a narrow gap in r²SCAN+rVV10 of a compound of Sb, Te, Hg or Tl can be too wide as well as too narrow."], "structure": {"cell": {"a": 4.312, "c": 26.659}, "sites": [["In", "3a", 0, 0, 0], ["In", "3a", 0, 0, 0.1042], ["Te", "3a", 0, 0, 0.2816], ["Te", "3a", 0, 0, 0.4894]], "relaxed_in": "r²SCAN+rVV10", "starting_structure": "a calculated one from the Open Quantum Materials Database", "slab": {"atoms": 12, "thickness_A": 26.7, "surface_cell": {"a": 4.31, "b": 4.31, "gamma": 120.0}}}, "values": {"mean_surface_energy_J_per_m2": 0.12, "cleavage_energy_meV_per_A2": 15.1, "ionisation_energy_eV": [4.8, 4.87], "electron_affinity_eV": [4.08, 4.15], "ionisation_energy_hse06_eV": [4.96, 5.03], "electron_affinity_hse06_eV": [3.94, 4.01], "mean_tensile_surface_stress_averaged_over_directions_N_per_m": 0.1, "outer_atoms_move_out_from_slab_middle_A": [{"Te": 0.0}, {"Te": 0.0}]}, "ground_state": {"method": "r²SCAN+rVV10", "program": "dft", "energy_above_hull_meV_per_atom": 0, "magnetic_order": "none"}, "run_times": {"this_property": ["The learned potential PET-OMat, first guess at the structure, which DFT may not use (4 atoms): 7 s on 4 vCPUs (Intel Xeon).", "The learned potential PET-OMat, screening and relaxations of candidate slabs (at most 128 atoms, 12 faces): 3.2 min on 16 vCPUs (AMD EPYC).", "r²SCAN+rVV10 single point, 5 runs: from 10 s (8 atoms, 16 k-points, cell with vacuum) to 21 s (12 atoms, 49 k-points, cell with vacuum) on 4 vCPUs (AMD EPYC), summing to 73 s.", "r²SCAN+rVV10 relaxation in a fixed cell (8 atoms, 36 k-points, cell with vacuum, 4 steps): 16 s on 4 vCPUs (AMD EPYC).", "r²SCAN+rVV10 relaxation in a fixed cell (12 atoms, 36 k-points, cell with vacuum, 2 steps): 8 s on 16 vCPUs (AMD EPYC).", "r²SCAN+rVV10 single point with band energies (12 atoms, 49 k-points, bands at 16 k-points, cell with vacuum): 10 s on 16 vCPUs (AMD EPYC).", "r²SCAN+rVV10 single point with band energies, 2 runs (4 atoms, bands at 1 k-point): 5 s (100 k-points) and 7 s (196 k-points) on 4 vCPUs (AMD EPYC).", "HSE06 single point with band energies (4 atoms, 100 k-points, bands at 2 k-points): 18 s on 16 vCPUs (AMD EPYC).", "HSE06 single point (8 atoms, 16 k-points, cell with vacuum): 18 s on 16 vCPUs (AMD EPYC).", "Together these used 73 vCPU-minutes."]}}